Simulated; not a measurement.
{"formula": "Ir2S3", "space_group": "Pbcn", "property": "point defect", "of": {"defect": "Br on S's site", "site": ["S", "8d", 0.1502, 0.1093, 0.391]}, "method": {"name": "HSE06 supercell at one k-point, with the atoms held where r²SCAN left them after a search in PBEsol, and corrected for its size", "program": "VASP 6.6.1, with our DFT code for the band gap and the permittivities, our DFT code for the step to the valence-band top, and pydefect 0.10.1 for the correction", "known_error": "Twenty donors' levels were 0.13 eV from measured ones on average, but the eight deeper than 0.1 eV were 0.3 off and the worst 1.2. Any check of this hybrid's levels against measurement, here or in the notes, used r²SCAN's step from the supercell's highest filled level to the valence-band top. None was repeated with the hybrid's own step, which is used here. That step is calculated in our DFT code, and is taken to be the same in VASP."}, "notes": ["Charges from +1 to −1 were calculated, in a supercell of 80 atoms whose images lie 12.1 Å apart. There, at one mean-value k-point, away from Γ, VASP relaxed nine defect structures with PBEsol, and then, with r²SCAN, the best at each charge that the defect held. A relaxation stops, often at its first step in the second functional, once it is predicted to gain under 4 meV more in the first or 8 meV in the second, and that gain is counted. One that runs out of steps may have up to 50 meV left. The size correction (after Kumagai and Oba) uses a static permittivity of 16.7 to 18.4 by axis. Of two sites it is on the one that is lowest at a charge of +1, by 0.17 eV in PBEsol. Its other charges were started only there, and on another site its levels may differ.", "Only the nearest neighbours are listed, so longer bonds may be left out."], "caution": "Some of these results are doubtful; see the notes after them.", "structure": {"cell": {"a": 8.502, "b": 6.027, "c": 6.167}, "sites": [["Ir", "8d", 0.1078, 0.2493, 0.0297], ["S", "4c", 0, 0.5452, 0.25], ["S", "8d", 0.1502, 0.1093, 0.391]], "relaxed_in": "r²SCAN", "starting_structure": "a calculated one from the Materials Project"}, "values": {"host_band_gap_eV": 1.78, "stable_charges": [1, 0], "further_charges_may_be_stable": true, "transition_levels": [{"charges": "+1/0", "above_valence_band_eV": null, "below_conduction_band_eV": null}]}, "ground_state": {"method": "r²SCAN", "program": "our DFT code", "energy_above_hull_meV_per_atom": 0, "magnetic_order": "none"}, "notes_on_the_results": {"notes": ["VASP then ran HSE06 on three of the defect's structures and on the perfect cell, with the atoms held. Those are the states that were stable in r²SCAN or might become so, and the hybrid hasn't tested any other charge. The valence-band top is the perfect cell's highest level, moved by HSE06's own step from its k-point to the true top, and the gap of 1.8 eV is HSE06's by our DFT code. These values leave out spin–orbit coupling, which narrows the ground state's gap by 0.04 eV. The step from the perfect cell's highest filled level to the valence-band top is 0.34 eV, by two HSE06 runs in our DFT code on r²SCAN's structures: the perfect supercell at its one k-point, and the crystal's own cell on a k-mesh. Having only one k-point shifts that level, usually downwards through the exact exchange, and counting the step from it cancels that error.", "A carrier is widely spread in the hybrid. In so small a cell its exchange with itself and the size correction then make its level too deep, so that isn't settled.", "A charge of −1 isn't counted, since its last carriers are probably the band's own, which only so small a cell holds near the defect.", "As the Fermi level rises through the gap, the defect's charge seems to go from +1 to 0, then −1. (+1/0) isn't settled, and came out 1.47 eV above the valence-band top and 0.30 eV below the conduction-band bottom. (0/−1) isn't settled, and came out 1.74 eV above the valence-band top and 0.03 eV below the conduction-band bottom.", "Counting from the valence-band top, the study from r²SCAN's energies, in the same gap, has (+1/0) at 1.67 eV.", "At a charge of +1, it has 4 Ir at 2.45 to 2.54 Å, where S had 4 Ir at 2.35 to 2.41 Å. At a charge of 0, with one unpaired electron and 53% of the atoms' spin on three Ir, it has 4 Ir at 2.46 to 2.57 Å, where S had 4 Ir at 2.35 to 2.41 Å. At a charge of −1, it has 4 Ir at 2.47 to 2.60 Å, where S had 4 Ir at 2.35 to 2.41 Å.", "At a charge of 0 and −1 a carrier has a wide orbital, which in so small a cell gains up to 0.10 eV too much by exchange with itself, so it may be bound that much less.", "This method has missed carriers that trap themselves on low-spin Co in its oxides, so it may miss one on Ir here, and a level near a band edge may in truth be deeper. At a charge of −1 the extra electrons spread widely from each of the search's usual starting structures that settled in PBEsol, whose conduction band lies too low. A DX centre isn't ruled out.", "Another form of this crystal is 1 meV per atom lower, so this one may be unstable to a distortion that this supercell can't hold.", "The remaining notes are on the crystal's structure and ground state.", "At its size, the gap in r²SCAN is typically 20 to 40% too narrow, by our tests, and can be under half the real one."]}, "run_times": {"this_property": ["Our DFT code, r²SCAN single point (20 atoms, 36 k-points): 16 s on 4 vCPUs (AMD EPYC).", "Our DFT code, HSE06 single point with band energies (20 atoms, 64 k-points, bands at 3 k-points): 4.0 min on 16 vCPUs (AMD EPYC).", "Our DFT code, r²SCAN single point with band energies (20 atoms, 64 k-points, bands at 4 k-points): 18 s on 4 vCPUs (AMD EPYC).", "Our DFT code, r²SCAN DFPT Γ-point phonons, permittivity and Born charges with their ground state (20 atoms, 72 k-points, further k-points of its own for the field's response): 2.4 min on 16 vCPUs (AMD EPYC).", "pydefect, finite-size charge corrections, 11 runs: 2 to 3 s each on 4 vCPUs, summing to 24 s.", "Our DFT code, HSE06 single point of the perfect supercell for the step to the valence-band top (80 atoms, 1 k-point): 42 s on 16 vCPUs (Intel Xeon).", "Our DFT code, HSE06 single point with band edges for the step to the valence-band top (20 atoms, 48 k-points): 38 s on 16 vCPUs (Intel Xeon).", "Its runs, timed or not, include those on the perfect crystal, and the semilocal search for the defect's structures."]}}